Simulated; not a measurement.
{"formula": "LuYTe3", "space_group": "C2", "property": "electric field gradients and quadrupole couplings", "method": {"name": "r²SCAN+rVV10", "program": "dft", "known_error": "In our tests on 74 crystals, 83 quadrupole couplings of various elements lay typically 10% from the measured ones, and within 25% four times in five, though small ones can be far off."}, "notes": ["The gradients are for atoms at rest. Vzz is the tensor's principal value of largest size. A coupling is the size of eQVzz/h, for the isotope's tabulated quadrupole moment Q (Stone, IAEA, INDC(NDS)-0833, 2021). A site's number counts its element's sites in the structure's order.", "Spin–orbit coupling is left out, which can move the gradients at and beside Lu and Te. In our tests it moved some heavy elements' by next to nothing, and Bi's in Bi₂Se₃ by over half.", "The remaining notes are on the crystal's structure and ground state.", "Without spin–orbit coupling, a narrow gap in r²SCAN+rVV10 of a compound of Sb, Te, Hg or Tl can be too wide as well as too narrow.", "With spin–orbit coupling a gap in r²SCAN+rVV10 is usually too narrow, so it needn't be nearer the real one than the gap without."], "values": {"sites": {"Lu1": {"Vzz_1e21_V_per_m2": 8.14, "asymmetry": 0.02, "Vzz_axis": "towards a neighbouring Te", "isotope": "175Lu", "quadrupole_coupling_size_MHz": 686, "highest_NQR_line_MHz": 147}, "Lu2": {"Vzz_1e21_V_per_m2": -4.48, "asymmetry": 0.54, "Vzz_axis": "towards a neighbouring Te", "isotope": "175Lu", "quadrupole_coupling_size_MHz": 378, "highest_NQR_line_MHz": 78.6}, "Y1": {"Vzz_1e21_V_per_m2": -1.7, "asymmetry": 0.3}, "Y2": {"Vzz_1e21_V_per_m2": 0.6, "asymmetry": 0.49}, "Te1": {"Vzz_1e21_V_per_m2": 4.6, "asymmetry": 0.26}, "Te2": {"Vzz_1e21_V_per_m2": 4.54, "asymmetry": 0.32}, "Te3": {"Vzz_1e21_V_per_m2": 3.29, "asymmetry": 0.36}}}, "structure": {"cell": {"a": 7.408, "b": 12.874, "c": 7.47, "beta": 109.28}, "sites": [["Lu", "2a", 0, 0, 0], ["Lu", "2a", 0, 0.3351, 0], ["Y", "2a", 0, 0.6657, 0], ["Y", "2b", 0, 0.502, 0.5], ["Te", "4c", 0.2429, 0.1667, 0.2484], ["Te", "4c", 0.2465, 0.9972, 0.7482], ["Te", "4c", 0.2494, 0.335, 0.7525]], "relaxed_in": "r²SCAN+rVV10", "starting_structure": "a calculated one from the Alexandria database"}, "ground_state": {"method": "r²SCAN+rVV10", "program": "dft", "energy_above_hull_meV_per_atom": 0, "magnetic_order": "none"}, "run_times": {"this_property": ["r²SCAN+rVV10 single point with electric field gradients (10 atoms, 5×5×5 k-mesh): 11 s on 16 vCPUs (AMD EPYC)."]}}